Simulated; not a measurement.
{"formula": "Y5Rh2Cu", "space_group": "I4/mcm", "property": "optical response and colour of a metal", "method": {"name": "r²SCAN", "program": "dft", "known_error": "In our tests on 21 metals, its reflectance near 633 nm missed the measured one by 4 percentage points in the median, but by 19 to 28 in copper, TiN and AuAl₂, and in an earlier test by 38 in VN."}, "notes": ["The spectrum is that of independent particles, without local fields or spin–orbit coupling. The free electrons' damping isn't calculated, but taken as 0.1 eV. The transitions between bands are smeared by 0.1 eV, and their lifetimes, which would smooth peaks and dips, are left out.", "A reflectance is a flat surface's at normal incidence, and the colour is that of its mirror reflection in daylight. They and ε are means over polarisations. The film is free-standing and has that mean ε, and the sunlight is AM1.5G. The sphere is far smaller than the wavelength, and a value for a range is a mean over photon energy.", "The lowest plasmon is taken as the first energy at which ε₁ rises through zero with an ε₂ under 2, or under 5 if that zero is sharp. The strongest peak of energy loss can lie far higher. Over 8 eV ε₁ often grazes zero, so the plasmon can be many eV wide, and another zero could have counted. Its energy hasn't been tested against measurement."], "values": {"unscreened_plasma_energy_of_free_electrons_eV": 2.22, "least_unscreened_plasma_energy_over_polarisations_eV": 2.05, "polarisation_of_plasmon_and_onset": "across c", "lowest_plasmon_eV": 10.78, "interband_onset_eV": null, "reflectance_percent": {"450 nm": 51, "550 nm": 54, "633 nm": 55, "650 nm": 55}, "permittivity_at_633_nm": {"ε1": -2.4, "ε2": 18}, "interband_ε2": {"0.5 eV": 71, "0.75 eV": 50, "1 eV": 46, "1.25 eV": 30, "1.5 eV": 23, "2 eV": 18, "3 eV": 12, "5 eV": 4.8}, "plasmonic_quality_−ε1/ε2_at_633_nm": 0.14, "colour_CIELAB": {"L*": 78, "a*": 1, "b*": 3, "C*": 3}, "sunlight_absorbed_by_an_opaque_piece_percent": 41, "daylight_through_a_10_nm_film_percent": 27, "width_of_hyperbolic_range_eV": 0.0, "absorption_of_a_small_sphere_in_water_um2_per_um3": {"400 to 700 nm": 19, "700 to 1350 nm": 5.4}, "mean_interband_ε2_from_800_to_2500_nm": 42}, "structure": {"cell": {"a": 7.574, "c": 13.462}, "sites": [["Y", "4c", 0, 0, 0], ["Y", "16l", 0.1646, 0.6646, 0.14], ["Rh", "8h", 0.3639, 0.8639, 0], ["Cu", "4a", 0, 0, 0.25]], "relaxed_in": "r²SCAN", "starting_structure": "a calculated one from the Alexandria database"}, "ground_state": {"method": "r²SCAN", "program": "dft", "energy_above_hull_meV_per_atom": 46, "magnetic_order": "none"}, "notes_on_the_results": {"notes": ["The free electrons' plasma energy is 2.22 eV (2.3 across c and 2.1 along c). The plasmon is given for light polarised across c, where the crystal conducts best. With the transitions between bands, the lowest plasmon lies at 10.78 eV, where that polarisation's ε₁ rises through zero and ε₂, with the free electrons' part, is 0.95.", "For light polarised across c, the ε₂ of the transitions between bands is already over 1 at 0.3 eV, the lowest energy that is looked at, so no onset is given. A clear window, in which it stays under 1 just above the plasmon, is looked for only where the plasmon lies under 5 eV.", "At 633 nm, depending on the polarisation, it reflects 53% across c and 58% along c, a contrast of 5 points.", "The absorption of a small sphere of it in water has no strong, clear peak between 0.5 and 5 eV, but rises to 102 μm² per μm³ by 5 eV. The sphere's plasmon needs ε₁ near −3.5 and a small ε₂.", "From 0.3 eV, the lowest energy that is looked at, to 0.96 eV, ε₁ is negative for one polarisation and positive for another, and that is the widest of several such stretches. But to count as hyperbolic it has to be larger in size than ε₂ in both, and no such range is 0.05 eV wide. Within that stretch it comes nearest at 0.72 eV, where ε is −9.5 + 51i across c and 11 + 55i along c."]}, "run_times": {"this_property": ["r²SCAN single point with independent-particle optics (16 atoms, 200 k-points, 100-point k-mesh for the optics, 288 bands, k·p interpolation between the k-points): 4.8 min on 4 vCPUs (Intel Xeon)."]}}